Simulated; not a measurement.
{"formula": "NbVO4", "space_group": "P2_1/c", "property": "band gap and magnetic moments under pressure", "method": {"name": "r²SCAN+U (U = 1 eV on V), from cells of slightly less and more volume with the shape and atoms relaxed, at 0 K", "program": "dft", "known_error": "In our tests of r²SCAN on nine mostly stiff crystals without moments, the gap's dE/d ln V was on average 1.0 eV from the measured one and its dE/dP 7 meV per GPa, though a soft crystal's error per GPa can be many times that, and those tests say nothing of a magnet's slopes."}, "notes": ["The remaining notes are on the crystal's structure and ground state.", "In our tests on oxides, the gap in r²SCAN with a U missed measured ones by 0.5 eV on average, and was about as often too wide as too narrow.", "r²SCAN+U can choose the wrong magnetic order, or give one to a crystal that really has none.", "With a U, an order of the d orbitals can distort a crystal far more than it really does."], "caution": "The crystal's structure or ground state is in some doubt; see the notes after the results.", "structure": {"cell": {"a": 4.9, "b": 4.533, "c": 11.703, "beta": 90.09}, "sites": [["Nb", "4e", 0.2459, 0.0044, 0.3275], ["V", "4e", 0.2524, 0.0005, 0.0654], ["O", "4e", 0.0723, 0.7428, 0.691], ["O", "4e", 0.0869, 0.735, 0.4375], ["O", "4e", 0.4183, 0.2476, 0.4377], ["O", "4e", 0.4249, 0.2166, 0.192]], "relaxed_in": "r²SCAN+U (U = 1 eV on V)", "starting_structure": "a calculated one from the Materials Project"}, "values": {"gap_slope_with_pressure_meV_per_GPa": -10.6, "gap_slope_with_log_volume_eV": 2.33, "least_direct_gap_slope_with_log_volume_eV": 2.34, "log_moment_slope_with_log_volume": 0.35, "hydrostatic_bulk_modulus_GPa": 219}, "ground_state": {"method": "r²SCAN+U", "program": "dft", "energy_above_hull_meV_per_atom": 19, "band_gap_eV": 1.26, "magnetic_order": "antiferromagnetic"}, "notes_on_the_results": {"notes": ["With 2% less and more volume (steps of 0.02 in ln V), and the shape and atoms relaxed, in the same magnetic order, the pressure changes by +4.70 and −4.08 GPa, which is a bulk modulus of 219 GPa. Each 1% of volume changes a by 0.33%, b by 0.37% and c by 0.30%, and the angles too.", "The r²SCAN+U gap changes by −47 meV when squeezed and by +46 meV when stretched, so dE/d ln V is 2.33 eV and dE/dP is −10.6 meV per GPa.", "The least direct gap changes by −44 meV when squeezed and by +49 meV when stretched, so its dE/d ln V is 2.34 eV and its dE/dP is −10.7 meV per GPa.", "The integral of the spin density's size, which is 0.34 μB per atom, changes by −0.69% when squeezed and by +0.71% when stretched, so d ln m/d ln V is 0.35.", "The remaining notes are on the crystal's structure and ground state.", "The crystal's relaxation began in space group Pbcn with 24 atoms in the primitive cell, and didn't keep that symmetry.", "The crystal lies 19 meV per atom above another structure of this formula, one from OQMD in space group C2/m.", "Against the structure on which the magnetic orders were first compared, the lowest one's relaxation shifts atoms by up to 0.06 Å."]}, "run_times": {"this_property": ["r²SCAN+U relaxation in a fixed cell, 7 runs (48 atoms, 96 k-points, spin-polarised): from 2.7 min (3 steps) to 5.2 min (6 steps) on 16 vCPUs (AMD EPYC), summing to 30 min.", "r²SCAN+U single point with band energies, 3 runs (48 atoms, 96 k-points, bands at 50 k-points, spin-polarised): 2.4 to 3.4 min each on 16 vCPUs (AMD EPYC), summing to 8.2 min.", "Together these used 10 vCPU-hours."]}}